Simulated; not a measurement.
{"property": "binding energies and charge levels of a defect pair", "host": "wurtzite GaN", "formula": "GaN", "space_group": "P6_3mc", "defect": "Mg on a site of Ga next to Zn on a site of Ga", "symbol": "Mg_Ga–Zn_Ga", "method": "The defects' values and the gaps are calculated by DFT, and not measured. The main ones are the hybrid HSE06's, with r²SCAN's beside them where those were obtained. The program is the DFT code, a plane-wave PAW code, at 420 eV, with one mean-value k-point in each supercell. In every functional the cell is held at r²SCAN's lattice, and the host's sites and the distances between them are r²SCAN's. At each charge r²SCAN relaxed many starts in the small cell (sites, bonds made or broken, spins and random moves), and the best of those in the main cell. HSE06 then relaxed the best few at the charges that might be stable, with further starts where a carrier might settle on one atom. Charged cells have Kumagai and Oba's correction (Phys. Rev. B 89, 195205), by our own code, with the static permittivity. Band edges are the perfect crystal's in the same functional, a hybrid's from a coarse mesh plus r²SCAN's change to a fine one, and they aren't shifted to the measured gap. As a check of the size, r²SCAN's lowest structures were relaxed again in the large cell. There is no spin–orbit coupling, dispersion term or vibrational energy. Each run's spin is collinear and fixed. Open shells with no net spin were tried only on dangling bonds in a covalent crystal, or where some moments had turned over by themselves. Holes on separate anions were mostly tried only with parallel spins, so their net spin is undecided.", "known_error": "Against 60 measured levels of pairs, most of them in Si and none a deep one in an oxide, this method's HSE06 missed by 0.09 eV on average and by at most 0.42, so close levels or spins may be in the wrong order, and 14 of the 60 came out metastable or at or beyond a band's edge. Against 18 measured binding energies HSE06 missed by 0.21 eV on average and by at most 0.74, nearly always binding too strongly. Other functionals' values weren't checked against measurements. Levels in wide-gap oxides and nitrides are probably less sure, since they move with the share of exact exchange. The large cell moved about 95% of r²SCAN's levels and bindings by 0.09 eV or less, though it tends to move a layered host's further. Searching 61 defects again, with three times the random moves, found a lower state in HSE06 for 5 of them, by 0.2 to 0.5 eV, and at 7 of 183 stable charges.", "definitions": "The two parts are nearest neighbours of their kinds of site, and an interstitial lies beside its partner or on an atom beside it. A binding energy is the separate parts' energy less the pair's, so it's positive where they attract. At a fixed charge the parts share it in the cheapest way that their counted states allow, which may leave a hole (h⁺) or an electron (e⁻) to the crystal. At a given Fermi level each has its own stable charge, and electrons come and go at that level. A neutral defect is the lowest of its neutral state and its charged ones with their carriers given to the crystal, at the band's edge or self-trapped. Each charge has the lowest sites, shape and spin that were found for it, so a level may join states on unlike sites. Levels are thermodynamic. Stable charges, structures and unlabelled values are HSE06's. A level at or just beyond an edge is of a localised state, and may lie inside the real gap, above all where HSE06's is too narrow. Another functional's values are for the same charges, from its own valence band, and may lie outside its own gap. They're left out where no such state was obtained in it, or its lowest isn't counted. A state isn't counted if a carrier has over 30% of its weight spread on the far half of the atoms, so shallow, hydrogen-like levels are missing, and such a donor or acceptor shows as charged across the gap. Nor is one in which the host breaks down at an extreme charge, by joining its anions with more holes than the parts bring or by further atoms leaving their sites, though most that have a milder charge's shape do count, as do most pairs with v_O at +2. Such states weren't searched in full. A state's energy is its cell's less the perfect cell's, with its electrons exchanged at the valence band's top and no reservoir for its atoms. Its nearest atoms are in Å from its middle. An atom's moment is the spin in its share of the cell, which can be a neighbour's dangling bond's. A small v is a vacancy.", "notes_with_values_in_HSE06_unless_they_name_another_method": [], "band_gap_eV": {"HSE06": 3.2, "r2SCAN": 2.35}, "binding_energies": {"at_fixed_charge": [{"reaction": "Mg_Ga(0) + Zn_Ga(0) → Mg_Ga–Zn_Ga(0)", "binding_eV": {"HSE06": 0.26}}, {"reaction": "Mg_Ga(-1) + Zn_Ga(0) → Mg_Ga–Zn_Ga(-1)", "binding_eV": {"HSE06": 0.18, "r2SCAN": 0.02, "r2SCAN_in_the_large_cell": 0.02}}, {"reaction": "Mg_Ga(-1) + Zn_Ga(-1) → Mg_Ga–Zn_Ga(-2)", "binding_eV": {"HSE06": -0.5, "r2SCAN": -0.49, "r2SCAN_in_the_large_cell": -0.49}}], "by_fermi_level_in_HSE06": [{"fermi_level": "the valence band's top", "reaction": "Mg_Ga(0) + Zn_Ga(0) → Mg_Ga–Zn_Ga(0)", "binding_eV": {"HSE06": 0.26}}, {"fermi_level": "mid-gap", "reaction": "Mg_Ga(-1) + Zn_Ga(-1) → Mg_Ga–Zn_Ga(-2)", "binding_eV": {"HSE06": -0.5}}, {"fermi_level": "the conduction band's bottom", "reaction": "Mg_Ga(-1) + Zn_Ga(-1) → Mg_Ga–Zn_Ga(-2)", "binding_eV": {"HSE06": -0.5}}], "between_neutral_defects_in_HSE06": {"binding_eV": {"HSE06": 0.26}, "with_their_carriers_in_the_crystal": []}, "further_apart_in_r2SCAN": {"charge": -2, "about": "Some pairings beyond nearest neighbours, on the nearest pair's kinds of site, each relaxed once at its spin, with no search. A negative energy means that it's bound more strongly.", "pairings": [{"sites_apart_Å": 4.5, "energy_above_the_nearest_pair_eV": {"r2SCAN": -0.2}}, {"sites_apart_Å": 4.5, "energy_above_the_nearest_pair_eV": {"r2SCAN": -0.19}}]}}, "stable_charges_in_HSE06": [0, -1, -2], "charge_transition_levels": [{"transition": "(0/-1)", "above_valence_band_eV": {"HSE06": 0.21, "r2SCAN": 0.16, "r2SCAN_in_the_large_cell": 0.15}, "below_conduction_band_in_HSE06_eV": 2.99}, {"transition": "(-1/-2)", "above_valence_band_eV": {"HSE06": 1.02, "r2SCAN": 0.72, "r2SCAN_in_the_large_cell": 0.7}, "below_conduction_band_in_HSE06_eV": 2.18}], "parts_alone": {"Mg_Ga": {"stable_charges_in_HSE06": [0, -1], "charge_transition_levels": [{"transition": "(0/-1)", "above_valence_band_eV": {"HSE06": 0.13}, "below_conduction_band_in_HSE06_eV": 3.07}]}, "Zn_Ga": {"stable_charges_in_HSE06": [0, -1], "charge_transition_levels": [{"transition": "(0/-1)", "above_valence_band_eV": {"HSE06": 0.34, "r2SCAN": 0.2, "r2SCAN_in_the_large_cell": 0.19}, "below_conduction_band_in_HSE06_eV": 2.86}]}}, "states": [{"method": "HSE06", "charge": 0, "stable_for_fermi_levels_eV": [0.0, 0.21], "net_spin_μB": 2, "structure": "One Mg lies on a 4-fold site of Ga, with 4 N at 2.01 to 2.08 Å. One Zn lies on a 4-fold site of Ga, with 4 N at 1.98 to 2.10 Å. Those two atoms are 3.22 Å apart. Its largest moments, in μB, are 0.68 on N, 0.17 on N, 0.12 on N and 0.10 on N.", "energy_eV": {"HSE06": 2328.676}, "of_which_Kumagai_Oba_correction_eV": 0, "nearest_atoms": ["Mg 0.81 0.47 1.31", "Zn -0.81 -0.47 -1.31", "N -0.82 -2.37 -1.86", "N -2.46 0.48 -1.86", "N 0.85 0.50 -1.88", "N 0.76 2.39 0.69", "N 2.45 -0.53 0.69", "N 0.75 0.43 3.36", "N -0.93 -0.54 0.79"], "next_state_found": {"method": "HSE06", "higher_by_eV": {"HSE06": 0.07}, "net_spin_μB": 2, "structure": "One Mg lies on a 4-fold site of Ga, with 4 N at 2.01 to 2.11 Å. One Zn lies on a 4-fold site of Ga, with 4 N at 1.94 to 2.15 Å. Those two atoms are 3.21 Å apart. Its largest moments, in μB, are 0.60 on N, 0.55 on N and 0.21 on N."}}, {"method": "HSE06", "charge": -1, "stable_for_fermi_levels_eV": [0.21, 1.02], "net_spin_μB": 1, "structure": "One Mg lies on a 4-fold site of Ga, with 4 N at 2.01 to 2.09 Å. One Zn lies on a 4-fold site of Ga, with 4 N at 1.99 to 2.06 Å. Those two atoms are 3.21 Å apart. Its largest moments, in μB, are 0.62 on N and 0.13 on N.", "energy_eV": {"HSE06": 2328.887}, "of_which_Kumagai_Oba_correction_eV": 0.213, "nearest_atoms": ["Mg 1.60 -0.01 -0.01", "Zn -1.60 0.01 0.01", "N -1.56 1.86 -0.70", "N -1.56 -0.06 2.00", "N -3.18 -1.02 -0.70", "N 1.61 1.88 -0.70", "N 1.61 -0.06 2.01", "N 3.25 -1.01 -0.69", "N -0.03 -1.09 -0.75"]}, {"method": "HSE06", "charge": -2, "stable_for_fermi_levels_eV": [1.02, 3.2], "net_spin_μB": 0, "structure": "One Mg lies on a 4-fold site of Ga, with 4 N at 2.01 to 2.05 Å. One Zn lies on a 4-fold site of Ga, with 4 N at 1.98 to 2.05 Å. Those two atoms are 3.16 Å apart.", "energy_eV": {"HSE06": 2329.909}, "of_which_Kumagai_Oba_correction_eV": 0.763, "nearest_atoms": ["Mg -0.78 0.45 -1.29", "Zn 0.78 -0.45 1.29", "N -0.86 0.49 0.72", "N 2.46 0.49 0.63", "N 0.80 -2.38 0.63", "N 0.89 -0.51 -1.97", "N -2.46 -0.51 -1.97", "N -0.79 2.39 -1.97", "N 0.80 -0.46 3.34"]}], "search": {"charges_tried": [-4, -3, -2, -1, 0, 1, 2, 3, 4], "r2SCAN_relaxations_in_the_small_cell": 333, "r2SCAN_relaxations_in_the_main_cell": 21, "HSE06_relaxations": 20}, "host_crystal": {"lattice": "relaxed in r²SCAN", "primitive_cell_Å": ["3.1830 0.0000 0.0000", "-1.5915 2.7566 0.0000", "0.0000 0.0000 5.1833"], "atoms_Å": ["Ga 0.0000 1.8377 0.0001", "Ga 1.5915 0.9189 2.5917", "N 0.0000 1.8377 1.9530", "N 1.5915 0.9189 4.5447"], "static_permittivity_in_r2SCAN_xx_yy_zz": [9.6, 9.6, 10.6], "supercells": {"small": {"atoms": 72, "nearest_image_Å": 9.9}, "main": {"atoms": 156, "nearest_image_Å": 12.6, "matrix": [[3, -1, 1], [-2, -3, 2], [1, -2, -2]], "k_point": [0.23, 0.27, 0.25]}, "large": {"atoms": 312, "nearest_image_Å": 16.4}}}, "run_times": ["search of many r²SCAN relaxations, four at a time, in the small cell, 13 runs (72 atoms): 413 to 1,120 s each on 16 vCPUs (AMD EPYC).", "r²SCAN relaxation, in the main cell, 26 runs: 49 to 165 s each on 8 vCPUs (AMD EPYC, Intel Xeon).", "HSE06 band edges, in the primitive cell (4 atoms): 11 s on 32 vCPUs (AMD EPYC).", "r²SCAN band edges, in the primitive cell, 2 runs (4 atoms): 6 to 9 s each on 32 vCPUs (AMD EPYC).", "HSE06 relaxation, in the main cell, 21 runs: 6 to 23 s each on one H100.", "r²SCAN relaxation, in the large cell: 58 s on 32 vCPUs (AMD EPYC).", "r²SCAN relaxation, in the large cell, 3 runs: 6 to 9 s each on one H100."]}